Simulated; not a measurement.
{"formula": "BaGa4Se7", "space_group": "Pc", "property": "refractive index and optical absorption", "method": {"name": "r²SCAN+rVV10 by independent particles, moved to HSE06's gap, without excitons, local fields, phonons or spin–orbit coupling", "program": "dft", "known_error": "In our tests on 54 crystals with direct gaps over 1.2 eV, it missed the refractive index measured below the gap by 3% on average, while Abbe numbers were about a quarter too high, and absorption near the edge was often only half the measured."}, "notes": ["The onsets share the error of HSE06's gap. In our tests on 150 semiconductors to which it gave 1 to 4 eV, HSE06 missed the measured gap by 0.3 eV on average, and was up to about 1 eV too narrow in ionic ones.", "The remaining notes are on the crystal's structure and ground state.", "The gap in r²SCAN+rVV10 is typically 20 to 30% too narrow, by our tests."], "caution": "Some of these results are doubtful; see the notes after them.", "structure": {"cell": {"a": 7.648, "b": 6.523, "c": 14.711, "beta": 121.09}, "sites": [["Ba", "2a", 0, 0.1457, 0], ["Ga", "2a", 0.0737, 0.3431, 0.3194], ["Ga", "2a", 0.3287, 0.1359, 0.8219], ["Ga", "2a", 0.558, 0.3351, 0.3059], ["Ga", "2a", 0.5669, 0.4896, 0.0471], ["Se", "2a", 0.2387, 0.3928, 0.5048], ["Se", "2a", 0.2366, 0.481, 0.7373], ["Se", "2a", 0.4673, 0.0097, 0.2231], ["Se", "2a", 0.5622, 0.1339, 0.0082], ["Se", "2a", 0.7492, 0.4696, 0.7429], ["Se", "2a", 0.7826, 0.3514, 0.4929], ["Se", "2a", 0.9968, 0.0041, 0.7672]], "relaxed_in": "r²SCAN+rVV10", "starting_structure": "a measured one from the Crystallography Open Database"}, "values": {"refractive_index_at_long_wavelengths": 2.53, "electronic_permittivity": 6.41, "refractive_index_at_589_nm": 2.71, "refractive_index_at_589_nm_by_polarisation": {"along b": 2.67, "perpendicular to the ab plane": 2.71, "along a": 2.75}, "birefringence_at_long_wavelengths": 0.06, "birefringence_at_589_nm": 0.083, "abbe_number": null, "onset_of_direct_absorption_at_1_per_μm_eV": 2.79, "onset_above_band_gap_eV": 0.19, "onset_of_direct_absorption_at_10_per_μm_eV": 3.51, "direct_absorption_at_589_nm_per_μm": 0, "efficiency_of_an_ideal_solar_cell_0.5_μm_thick_by_direct_absorption_percent": 7.6}, "measured": ["Measured: refractive index 2.6436 (at 587.5 nm, middle principal value, 298 K, prism).", "Measured: refractive index 2.4531 (at 1970 nm, least principal value, 298 K, prism).", "Measured: refractive index 2.5641 (at 1045 nm, greatest principal value).", "Measured: refractive index 2.7237 (at 587.5 nm, greatest principal value, 298 K, prism).", "Measured: refractive index 2.5047 (at 1045 nm, middle principal value)."], "ground_state": {"method": "r²SCAN+rVV10", "program": "dft", "energy_above_hull_meV_per_atom": 2, "magnetic_order": "none"}, "notes_on_the_results": {"notes": ["Every transition is moved up by 0.49 eV, which makes the least direct gap 2.61 eV, as in HSE06. That is also its band gap.", "The transition across r²SCAN+rVV10's least direct gap, at Γ, is allowed: its Kane energy 2|p|²/m is 1.77 eV, as a mean over polarisations.", "Some polarisation reaches 1 per μm at 2.67 eV, and at 2.86 eV all of them do, a spread of 0.19 eV. The first polarisation lies at 8° from a and the last at 44° from c, 85° apart.", "Up to 10 eV, the mean ε₂, smoothed, has a peak of 11 at 5.7 eV.", "The mean index rises by 0.1716 from 656 to 486 nm, for an Abbe number of 10.0, which doesn't count, since the crystal absorbs at or near those wavelengths.", "Sunlight (AM1.5G) offers 5.0 mA/cm² above the band gap of 2.61 eV, of which a film 500 nm thick on a mirror, with no reflection at its front, absorbs 3.6. With only the radiative loss of a perfect absorber with that gap, a film's efficiency would be 7.6%.", "Spin–orbit coupling, which is left out, narrows the band gap by 0.08 eV, and may move the onsets by as much."]}, "run_times": {"this_property": ["HSE06 single point with band energies (24 atoms, 18 k-points, bands at 7 k-points): 99 s on 32 vCPUs (Intel Xeon).", "r²SCAN+rVV10 single point with independent-particle optics, 2 runs (24 atoms, 36 k-points): 37 s (1 k-point for the optics, 53 empty bands) and 8.6 min (123 empty bands) on 16 vCPUs (AMD EPYC).", "Together these used 3.3 vCPU-hours."]}}